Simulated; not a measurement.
{"film": "amorphous In–Ga–Zn oxide (In:Ga:Zn = 1:3:6)", "defect": "one added H", "method": "Plane-wave PAW DFT in VASP 6.6.1, with the potentials In_d, Ga_d_GW, Zn, O and H, at 450 eV, in a periodic amorphous cell of about 72 metal atoms, made self-consistent at the one k-point (¼, ¼, ¼). Each run begins with a rough one in PBEsol, which in a charged cell gives a BRMIX warning, as it starts from neutral atoms. Every run is a single point at a structure that r²SCAN relaxed in our DFT code, in a cell that a learned potential had quenched. A defect's structure is a minimum from a search about one site. It needn't be the lowest there, nor its charge the stable one. The cell has one defect for about 100 O, and a uniform background cancels any charge. Its O are matched to the perfect film's by the least movement, which also names any vacant site, and a distance from the defect is from the nearest of that site and its H. r²SCAN and LAK are meta-GGAs, and HSE06 is a screened hybrid. A quadrupole coupling, as NMR sees it, is C_Q = eQV_zz/h, where V_zz is the largest principal value in size of the electric field gradient at the nucleus, with the atoms at rest and no spin. η is that tensor's asymmetry, from 0 to 1, and near 1 the sign of C_Q means little. Q is 2.85783 for ²H, −25.58 for ¹⁷O, 772 for ¹¹⁵In, 107 for ⁷¹Ga and 122 for ⁶⁷Zn, in mb (Pyykkö, Mol. Phys. 116, 1328, 2018), the last good to 8%. The cores are frozen, so their polarisation is left out. The atoms described are any H, any hydroxyl's O, the nearest metal to any H on metal and, where electrons are trapped, the nearby metal or pair of metals whose spheres gain most s electrons in r²SCAN. Beside an H, those must also match the metals that hold the electrons in our DFT code. If that leaves no O or no metal, the most changed one is added, which is that within 4 Å whose 1s level the defect moves most, up or down. In, Ga and Zn count as bonded to O within 2.65, 2.35 and 2.5 Å, and to H within 2.45, 2.2 and 2.25, and H to O within 1.3.", "film's_making": "The film is modelled by 8 cubic, periodic and stoichiometric cells of 154 atoms, with no surface and no hydrogen of their own. A learned potential cooled each from a melt, at 10 K/ps from 1,900 to 700 K, at no pressure. r²SCAN relaxed the cells to zero pressure, though a cube keeps a shear stress of about 1 GPa, and aged them: it put a vacancy (neutral, and +2) or a proton at each O, or a hydride beside each metal atom, relaxed, undid that and relaxed again, and kept any form that was over 0.04 eV lower with no O–O or metal–metal bond. A wider search can still find lower ones. A sputtered or ALD film isn't made so, and its structure may differ.", "known_errors": "Against PySCF's r²SCAN with all electrons in 11 small molecules, the gradients at In, Ga and Zn were on average 10 to 12% too small with the usual potentials, and 2 to 4% with semicore ones, which free the next s and p shells. With either they were about 4% too small at O, and 3% too large at H. In four cells of amorphous InGaZnO₄, semicore potentials raised In's by 10%, Ga's by 9% and Zn's by 4%. No value here is corrected for that. In five defects' cells with the usual potentials, a cutoff of 600 eV or four k-points moved an element's in r²SCAN by under 1% on average. No larger cell was tried, and no second code has repeated a film.", "lab_check": "Against seven measured couplings of Zn, Ga and O in crystalline oxides and hydroxides, r²SCAN's median miss was 20%, which misses our bar of 15%, LAK's 20% and HSE06's 18%. r²SCAN's were 20 to 26% too small at three Ga, 43% at the one Zn, and up to 17% too large at three O. With semicore potentials, which we tried afterwards, its median miss was 18%. We found none at In or H, or in a film.", "series": "Quadrupole couplings: added H atoms in amorphous In–Ga–Zn oxide (In:Ga:Zn = 1:3:6)", "cell": {"name": "cell 2, site 127", "atoms_with_no_defect": "In7 Ga21 Zn42 O84", "side_Å": 12.38, "film's_density_g/cm³": 5.44}, "charge": "−1", "hydrogen_is": "a hydroxyl", "atoms_within_4_Å_of_the_defect_or_described_below,_by_their_numbers_in_this_cell,_xyz_in_Å": "H 154: 0.00 0.00 0.00; O 75: 0.07 -0.47 -0.85; O 119: 0.48 -0.70 1.91; Ga 20: -1.49 -1.67 -0.96; Zn 32: 1.84 -1.55 -0.52; Zn 38: 2.01 1.62 -0.22; O 128: -1.89 1.18 1.56; Zn 47: 0.04 0.44 -2.71; O 105: 0.58 2.58 0.75; O 127: 2.76 -0.11 0.49; Ga 22: -0.80 0.27 2.82; O 100: -2.90 -0.51 -0.98; O 72: -1.42 -2.71 0.54; Ga 12: -1.32 2.82 0.55; Zn 62: 0.11 -2.65 1.73; O 78: 2.02 1.24 -2.12; Ga 27: 2.24 -0.32 2.26; O 111: -1.02 -2.21 -2.60; O 89: 1.65 -3.12 0.59; Zn 42: -3.52 0.18 0.67; O 97: -2.55 2.55 -1.03; O 121: -0.05 2.61 -2.99; O 153: 2.82 -1.89 -2.09; Zn 34: -3.16 1.02 -2.21; Ga 23: -0.32 1.78 4.55", "about_this_form": ["Its H is bonded as at charge +1, and metals nearby trap the two further electrons. Except in Ga-rich films with no In, such forms nearly always lie over their site's form at +1 in HSE06, even with the Fermi level at the conduction edge.", "The film doesn't go back once this defect is undone, so its changes include a lasting rearrangement."], "nuclei": [{"nucleus": "²H of atom 154", "is": "a hydroxyl's H", "neighbours_(and_how_many_O_each_metal_has)": "nearest O at 0.975 and 2.09 Å; its O has Ga at 1.98 Å (4 O), Zn at 2.07 Å (5 O), Zn at 2.10 Å (4 O)", "C_Q_MHz": {"r²SCAN": 0.27, "LAK": 0.27, "HSE06": 0.272}, "η": {"r²SCAN": 0.04, "LAK": 0.05, "HSE06": 0.05}}, {"nucleus": "¹⁷O of atom 75", "is": "a hydroxyl's O", "neighbours_(and_how_many_O_each_metal_has)": "Ga at 1.98 Å (4 O), Zn at 2.07 Å (5 O), Zn at 2.10 Å (4 O); H at 0.975 Å", "from_the_defect_Å": 0.97, "in_the_perfect_film": "Ga at 1.88 Å (4 O), Zn at 2.02 Å (4 O), Zn at 2.03 Å (5 O), Zn at 2.05 Å (4 O)", "moved_from_there_Å": 0.33, "in_the_perfect_film_in_r²SCAN": {"C_Q_MHz": 3.01, "η": 0.46}, "C_Q_MHz": {"r²SCAN": -5.66, "LAK": -5.96, "HSE06": -5.7}, "η": {"r²SCAN": 0.05, "LAK": 0.06, "HSE06": 0.04}}, {"nucleus": "⁷¹Ga of atom 22", "is": "a metal with a share of the trapped electrons", "neighbours": "O at 1.84, 1.90 and 1.90 Å; nearest metal Ga at 2.34 Å", "from_the_defect_Å": 2.94, "in_the_perfect_film": "O at 1.78, 1.81, 1.87 and 1.92 Å; nearest metal Zn at 2.84 Å", "moved_from_there_Å": 1.2, "s_electrons_gained_in_r²SCAN": 0.11, "in_the_perfect_film_in_r²SCAN": {"C_Q_MHz": -21.6, "η": 0.29}, "C_Q_MHz": {"r²SCAN": -24.3, "LAK": -26.0, "HSE06": -25.6}, "η": {"r²SCAN": 0.38, "LAK": 0.36, "HSE06": 0.37}}, {"nucleus": "⁷¹Ga of atom 23", "is": "a metal with a share of the trapped electrons", "neighbours": "O at 1.82, 1.87 and 1.93 Å; nearest metal Ga at 2.34 Å", "from_the_defect_Å": 4.9, "in_the_perfect_film": "O at 1.79, 1.79, 1.85 and 1.93 Å; nearest metal Zn at 2.84 Å", "moved_from_there_Å": 0.73, "s_electrons_gained_in_r²SCAN": 0.07, "in_the_perfect_film_in_r²SCAN": {"C_Q_MHz": 25.6, "η": 0.93}, "C_Q_MHz": {"r²SCAN": -18.8, "LAK": -20.1, "HSE06": -19.7}, "η": {"r²SCAN": 0.94, "LAK": 0.86, "HSE06": 0.92}}], "other_atoms_within_4_Å": {"columns": "the atom (and its neighbours), its distance from the defect in Å, C_Q in MHz in the perfect film in r²SCAN, the same here in r²SCAN, LAK and HSE06, and η here in r²SCAN", "rows": ["O 119 (Ga2Zn) 2.09 4.66 3.68 3.46 3.82 0.45", "Ga 20 (4 O) 2.44 20.3 30.3 30.7 31.8 0.32", "Zn 32 (4 O) 2.46 20.4 20.7 21.1 21.2 0.55", "Zn 38 (4 O) 2.59 -16.7 17.5 17.9 17.9 0.76", "O 128 (InGa2Zn) 2.72 -4.25 -2.46 -2.37 -2.52 0.57", "Zn 47 (5 O) 2.75 13.6 10.1 10.4 10.3 0.63", "O 105 (GaZn3) 2.75 3.43 -3.22 -3.05 -3.37 0.83", "O 127 (GaZn3) 2.81 2.06 2.00 1.87 2.08 0.60", "O 100 (GaZn2) 3.10 4.00 4.34 4.00 4.50 0.91", "O 72 (GaZn2, was Ga2Zn2) 3.11 2.85 5.55 5.21 5.73 0.48", "Ga 12 (5 O) 3.16 17.5 17.1 17.1 17.6 0.64", "Zn 62 (4 O, was 5 O) 3.17 -14.8 -10.7 -10.8 -11.1 0.93", "O 78 (GaZn3) 3.18 3.79 3.48 3.31 3.57 0.12", "Ga 27 (4 O) 3.20 -17.5 -14.9 -14.8 -15.6 0.30", "O 111 (GaZn2) 3.56 -5.09 -4.76 -4.51 -4.94 0.98", "O 89 (Zn4) 3.58 0.72 0.70 0.69 0.72 0.68", "Zn 42 (4 O) 3.58 34.6 -22.1 -22.2 -22.8 0.85", "O 97 (InGaZn2) 3.75 2.43 2.16 2.13 2.25 0.71", "O 121 (GaZn3) 3.97 2.91 2.89 2.74 2.98 0.60", "O 153 (Zn4) 3.98 1.87 1.57 1.56 -1.62 0.99", "Zn 34 (4 O) 3.99 -6.9 -12.4 -12.6 -12.9 0.31"]}, "run_times": ["r²SCAN ground state, with core levels and field gradients, in VASP, 2 runs (154 to 155 atoms): 357 to 446 s each on 16 vCPUs (AMD EPYC, Intel Xeon).", "LAK ground state, with core levels and field gradients, in VASP (155 atoms): 804 s on 16 vCPUs (AMD EPYC).", "HSE06 ground state, with core levels and field gradients, in VASP (155 atoms): 3,149 s on 16 vCPUs (AMD EPYC)."]}